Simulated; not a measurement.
{"formula": "NbCrIr6", "space_group": "P-6m2", "property": "magnetic ground state among collinear orders", "method": {"name": "r²SCAN", "program": "dft", "known_error": "On metals of V to Ni other than oxides and halides in our tests, it told rightly whether a magnet has a net moment or is an antiferromagnet in 82 of 96, made strong magnets' net moments 14% too large on average, and gave moments to 13 of 22 that have no magnetic order. Its competing phases and elements may have used any of our builds. Put on one zero, their energies agreed within 0.13 meV per atom in nine of ten, but about one magnetic run in fifty ended in another state."}, "notes": ["The moments are spins alone, and a site's is that within a sphere whose radius is about 0.4 of its atom's shortest bond.", "A label such as Ir2 counts that element's sites, in the structure's order.", "The values with spin–orbit coupling rest on a further run, with no atom moved and the spins started along c. All the others leave it out.", "r²SCAN puts the magnetic metals Cr, Fe and Co too low in energy beside many of their compounds, so one that has been made can seem unstable, most of all where that element is among its competing phases.", "Plain r²SCAN's moments in the antiferromagnetic metals that we tested were about right where the measured ones are large, but 1 to 2 μB too high where those are about 2 μB or less. Plain r²SCAN also gives moments, small or large, to many metals that have no magnetic order."], "caution": "Some of these results are doubtful; see the notes after them.", "structure": {"cell": {"a": 5.494, "c": 4.387}, "sites": [["Nb", "1a", 0, 0, 0], ["Cr", "1d", "1/3", "2/3", 0.5], ["Ir", "3j", 0.4971, 0.5029, 0], ["Ir", "3k", 0.8297, 0.1703, 0.5]], "relaxed_in": "r²SCAN", "starting_structure": "a calculated one from the Open Quantum Materials Database"}, "values": {"magnetic_order": "antiferromagnetic", "kind_of_order_is_decided_in_this_method": true, "net_moment_μB_per_formula_unit": 0.0, "site_moments_μB": {"Cr": [2.24, -2.24], "Ir2": [0.05, -0.05]}, "with_spin_orbit": {"sizes_of_spin_moments_μB": {"Cr": 2.22}}, "without_it_on_the_same_k_points": {"sizes_of_spin_moments_μB": {"Cr": 2.21}}, "list_of_orders": [{"order": "the ground state's order (spins opposed in all of the Cr–Cr pairs at 4.39 Å and none at 5.49 Å)", "energy_meV_per_magnetic_atom": -45}, {"order": "parallel spins", "energy_meV_per_magnetic_atom": 0}, {"order": "spins opposed in all of the Cr–Cr pairs at 4.39 Å and 2/3 at 5.49 Å", "energy_meV_per_magnetic_atom": 22}, {"order": "spins opposed in none of the Cr–Cr pairs at 4.39 Å and 2/3 at 5.49 Å", "energy_meV_per_magnetic_atom": 64}]}, "ground_state": {"method": "r²SCAN", "program": "dft", "energy_above_hull_meV_per_atom": 51}, "notes_on_the_results": {"notes": ["By their coarse meshes of k-points, the list's energies can be several meV off.", "Spins are opposed in all of the Cr–Cr pairs at 4.39 Å and in none at 5.49 Å. The spins form alternating (001) layers, 4.4 Å apart.", "This is the lowest state found from nine collinear starts. The list's distances and energies, per Cr, are from rougher runs with fewer k-points, on the structure relaxed from parallel spins. With the two compared states relaxed and with the full k-points, this state lies 41 meV per Cr below parallel spins. The list leaves out the state without moments, which lies at +182."]}}